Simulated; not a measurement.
{"fragment": "CHC(O)O", "formula": "C2HO2", "face": "Rh(100)", "about": "Part of a network of reactions for the thermal atomic layer deposition of Rh on itself. The slab was cut from the crystal at rev-vdW-DF2's lattice (a = 3.811 Å), and is 7.6 Å thick, with its lowest 60% of atoms held. In rev-vdW-DF2 its surface energy is 14% above that of the lowest face that was tried, (111). In rev-vdW-DF2's tests of this slab with Cl, CO and an adatom, a finer k-mesh than the energies' moved an energy of adsorption by up to 0.01 eV (0.6%), a wider cell (where the site was the same) by 0.007 eV (0.4%), and more held layers by 0.02 eV (1.1%), where the percentages are of those energies' mean size.", "method": "Plane-wave PAW DFT. rev-vdW-DF2 made the structures and vibrations, from starts that learned potentials proposed, and r²SCAN+rVV10, optB88-vdW and RPBE are single points on those structures. optB88-vdW is close kin to rev-vdW-DF2, so their agreement shows little, and RPBE has no dispersion, so it binds large fragments too weakly. A star marks what is adsorbed. Each fragment is alone in its cell on a clean face, where a film that grows is crowded and rough. Energies are electronic, with no zero-point energy unless they say so. The slab is Rh80, with its lowest 48 atoms held, in a cell of 1.16 nm² by 25 Å, with a dipole correction. Its k-mesh is 2×2 shifted for structures and 3×3 for energies, which are extrapolated from a Gaussian smearing of 0.2 eV. Each energy had a search for lower electronic states. rev-vdW-DF2's also tested for a magnet, and the other methods have spin only where it found one. Free molecules and solids were relaxed in rev-vdW-DF2 too, in cells and meshes of their own, and each method has one cutoff for them and the slab. Atoms count as bonded within 1.22 times the sum of their covalent radii plus 0.1 Å, and hollows of different stacking aren't told apart. Wavenumbers are with the slab held still, so by the reduced mass the stretch of a bond to one of its atoms is too low, by up to about half where that atom is much the lighter.", "search": "The learned potential PET-MAD relaxed 112 starts, which were made by docking it at random sites. It then tried 64 changes to the lowest. Another learned potential relaxed 144 more starts. DFT relaxed 2 of the proposed structures.", "known_errors": ["Against 9 binding energies of H, O and small molecules on Ru, Rh and Ir, derived from measurements, the mean absolute error was 0.33 eV (29% of the mean size) in rev-vdW-DF2, 0.49 (43%) in r²SCAN+rVV10, 0.33 (29%) in optB88-vdW and 0.29 (25%) in RPBE. In rev-vdW-DF2, all of them were too strong. RPBE's error is mostly that of NH₃ and two alkanes, which it binds too weakly or not at all. In rev-vdW-DF2, 7 differences between them of over 0.2 eV (0.61 on average) were 25% off, and 100% had the right sign. So rev-vdW-DF2 missed our pass mark (0.2 eV and 25%, with differences under 50% off and 85% right in sign). Trends between faces are barely tested. No measured case had a halogen, a precursor or a large ligand, or was on Mo or a compound.", "A random 75 early fragments were searched again, about three times as hard and from another seed. In rev-vdW-DF2 that found a state over 0.1 eV lower (3% of a mean formation energy) in 6 of them, by at most 0.8 eV. The larger ones among them had had about 50 to 65 starts on PET-MAD, where later ones have 112."], "formation_energy_eV": {"reaction": "2 CH4(g) + 2 H2O(g) → CHC(O)O* + 5.5 H2(g)", "rev-vdW-DF2": 2.52, "r²SCAN+rVV10": 2.71, "optB88-vdW": 2.41, "RPBE": 3.69, "range": "1.28 eV, 45% of their mean size (0.30 eV without RPBE)", "signs": "agree"}, "in_rev-vdW-DF2": {"bonded": "C to 2 Rh; O to 2 Rh", "bonds_to_the_slab_Å": {"C1–Rh(s)": [2.04, 2.04], "O5–Rh(s)": [2.08, 2.08]}, "own_bonds_Å": {"C1–H2": 1.1, "C1–C3": 1.48, "C3–O4": 1.21, "C3–O5": 1.4}, "bader_charge_e": -0.76, "bader_charges_e": {"C1": -0.24, "H2": 0.07, "C3": 1.44, "O4": -1.06, "O5": -0.95}, "work_function_eV": {"clean": 5.37, "with_it": 5.96}, "d_band_centre_of_the_bonded_atoms_when_clean_eV": -1.69, "largest_move_of_a_slab_atom_Å": 0.09, "wavenumbers_cm-1": "45 125 265 290 322 360 585 650 682 768 789 1025 1117 1681 2964", "poses_and_their_eV_above_it_on_the_structures_mesh": [["C to 2 Rh; O to 2 Rh", 0.0], ["C to 2 Rh (×2); O to 1 Rh (×2)", 0.22]], "structure_Å": "C1 0.00 0.00 1.61; H2 0.00 -0.86 2.29; C3 0.00 1.28 2.36; O4 0.01 1.36 3.56; O5 0.00 2.44 1.59; Rh(s) 1.34 -0.16 0.08; Rh(s) -1.34 -0.16 0.08; Rh(s) 1.41 2.55 0.06; Rh(s) -1.41 2.55 0.06"}, "run_times": ["a search for a fragment's poses with the learned potential PET-MAD (85 atoms): 361 s on 16 vCPUs (AMD EPYC).", "relaxations with a learned potential, and not DFT (85 atoms): 7 s on one shared H100.", "rev-vdW-DF2 relaxation of a slab, 3 runs (80 to 85 atoms): 67 to 164 s each on 16 vCPUs (AMD EPYC, Intel Xeon).", "rev-vdW-DF2 single point on a slab, with a search for lower electronic states, 3 runs (80 to 85 atoms): 36 to 615 s each on 16 vCPUs (AMD EPYC, Intel Xeon).", "r²SCAN+rVV10 single point on a slab, with a search for lower electronic states, 2 runs (80 to 85 atoms): 157 to 190 s each on 16 vCPUs (AMD EPYC).", "optB88-vdW single point on a slab, with a search for lower electronic states, 2 runs (80 to 85 atoms): 65 to 129 s each on 16 vCPUs (AMD EPYC, Intel Xeon).", "RPBE single point on a slab, with a search for lower electronic states, 2 runs (80 to 85 atoms): 153 to 176 s each on 16 vCPUs (Intel Xeon).", "rev-vdW-DF2 force constants of an adsorbate by finite differences in the DFT code (85 atoms): 583 s on 16 vCPUs (AMD EPYC)."]}